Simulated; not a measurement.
{"material": "amorphous Al₀.₆Ta₀.₄O₁.₉ on monolayer MoS₂", "family": "amorphous insulators on monolayer channels", "design": {"channel": "MoS2", "host": "Al", "guest": "Ta", "share": 0.4, "nitrogen": 0}, "what": "one cell of amorphous Al₀.₆Ta₀.₄O₁.₉", "formula": "Al23Ta15O72", "method": "Quenched from the melt with the learned potential PET-MAD, which also gave the vibrations, and relaxed with its cell in r²SCAN (our DFT code). The gap with vibrations is from one snapshot, so its difference from the gap at rest is noisy. A gap is at Γ. It passes over one filled level for every 20 anions, and up to as many empty ones that are spread over fewer than ten atoms. The optical permittivity is from r²SCAN in VASP.", "check_against_measurements": {"summary": "This method failed its check, against 20 barriers for holes by photoemission on MoS₂ and WS₂ of one or more layers. A change of insulator was 1.31 eV off (root mean square), where 0.5 was allowed and predicting no change gives 1.28. The values were 1.0 eV off, and the worst, one each of TiO₂ and ZnO, 2.5 eV. Three changes of channel on silica were 0.95 eV off, against 0.57. Six conduction edges by internal photoemission were from 0.4 eV too low to 1.4 eV too high. These figures are from before hydrogen was tethered to the anions in the melt. The channel's gap, which the barrier for electrons subtracts, is unchecked, as are the density, the permittivity and the bonds.", "properties": {}}, "caveats": ["By our own rule, a cell is partly crystallised if its cations' strongest Bragg peak is over half a perfect crystal's. Glassy ones have 0.15 to 0.4 of it, and some lie between.", "The hybrid's gaps of these glasses can miss those of real films by about 2 eV either way. Silica's is 9.9 eV against a measured 8.9 (Afanas'ev and Stesmans, 2000)."], "quench_ps": 13.8, "partly_crystallised": false, "density_g_cm3": 5.132, "optical_permittivity_zz": 3.218, "gap_ev": {"r2scan": 4.241, "hse06": 5.399, "dielectric_dependent_pbe0": 6.757, "dielectric_dependent_pbe0_with_vibrations": 6.379}, "cations": {"Al": {"anions_around": 4.478, "median_bond_angstrom": 1.797}, "Ta": {"anions_around": 5.8, "median_bond_angstrom": 1.962}}, "largest_force_left_ev_angstrom": 0.028, "structure_from_learned_potential": {"lattice_angstrom": [[11.415, 0.0, 0.0], [0.0, 11.415, 0.0], [0.0, 0.0, 11.415]], "sites_fractional": [["Al", 0.9569, 0.257, 0.1943], ["O", 0.8655, 0.1969, 0.3063], ["O", 0.278, 0.6821, 0.1108], ["Ta", 0.5677, 0.3547, 0.5061], ["O", 0.7069, 0.4559, 0.5163], ["Ta", 0.6013, 0.9348, 0.4306], ["O", 0.3424, 0.632, 0.6862], ["O", 0.5669, 0.3162, 0.104], ["O", 0.9482, 0.8617, 0.0381], ["O", 0.4468, 0.2093, 0.2405], ["O", 0.9823, 0.8011, 0.4539], ["O", 0.5225, 0.5573, 0.8434], ["O", 0.1146, 0.8028, 0.1729], ["Ta", 0.1942, 0.3891, 0.8766], ["O", 0.1409, 0.4523, 0.7392], ["Al", 0.745, 0.0201, 0.9201], ["O", 0.097, 0.2499, 0.9205], ["Ta", 0.3515, 0.9982, 0.7702], ["O", 0.3489, 0.3681, 0.8448], ["O", 0.071, 0.9853, 0.325], ["Ta", 0.9218, 0.9371, 0.3933], ["O", 0.8761, 0.2926, 0.0662], ["O", 0.7162, 0.0318, 0.7571], ["Ta", 0.7032, 0.2817, 0.9838], ["O", 0.1486, 0.5893, 0.3049], ["Al", 0.491, 0.4107, 0.8017], ["O", 0.7728, 0.8462, 0.3728], ["Al", 0.9391, 0.2217, 0.9429], ["O", 0.6193, 0.6801, 0.0055], ["Ta", 0.4631, 0.7155, 0.761], ["O", 0.4269, 0.2535, 0.4884], ["O", 0.2901, 0.2734, 0.0647], ["O", 0.6515, 0.0375, 0.3022], ["Al", 0.2721, 0.5079, 0.3616], ["Al", 0.956, 0.6987, 0.5715], ["O", 0.8869, 0.5439, 0.3308], ["Al", 0.802, 0.7936, 0.0268], ["Al", 0.6213, 0.165, 0.7531], ["O", 0.4801, 0.0228, 0.4807], ["O", 0.636, 0.6134, 0.3157], ["O", 0.427, 0.4955, 0.0898], ["O", 0.3154, 0.3778, 0.2889], ["Al", 0.8682, 0.4845, 0.4824], ["O", 0.6512, 0.2746, 0.3669], ["O", 0.6747, 0.9043, 0.5725], ["Ta", 0.7963, 0.2096, 0.4527], ["Al", 0.9715, 0.9435, 0.8995], ["O", 0.2762, 0.0637, 0.6432], ["O", 0.8189, 0.2697, 0.8603], ["O", 0.9975, 0.5433, 0.5472], ["Al", 0.6866, 0.589, 0.6], ["Al", 0.349, 0.2396, 0.3526], ["O", 0.6684, 0.2237, 0.5888], ["Al", 0.4114, 0.3466, 0.1426], ["O", 0.5276, 0.7996, 0.4017], ["O", 0.2594, 0.5079, 0.5192], ["Al", 0.4966, 0.6818, 0.3133], ["O", 0.0469, 0.143, 0.1293], ["O", 0.4808, 0.4773, 0.4404], ["O", 0.8864, 0.9716, 0.2238], ["O", 0.1064, 0.9917, 0.9851], ["Ta", 0.4595, 0.6497, 0.0457], ["Al", 0.2323, 0.9952, 0.3251], ["O", 0.7169, 0.9301, 0.0554], ["O", 0.2582, 0.8671, 0.774], ["O", 0.0373, 0.3703, 0.248], ["O", 0.8897, 0.3289, 0.4981], ["O", 0.3095, 0.079, 0.9135], ["Ta", 0.2079, 0.1335, 0.0366], ["Al", 0.0215, 0.5177, 0.2483], ["O", 0.8135, 0.881, 0.8754], ["O", 0.0047, 0.592, 0.1145], ["O", 0.4737, 0.8818, 0.7342], ["O", 0.3964, 0.7316, 0.912], ["O", 0.4773, 0.1192, 0.7043], ["Al", 0.3936, 0.1194, 0.5601], ["O", 0.026, 0.9213, 0.7634], ["Al", 0.7424, 0.0184, 0.1767], ["Al", 0.4119, 0.5425, 0.5731], ["O", 0.7469, 0.5446, 0.7316], ["Al", 0.1408, 0.5504, 0.6165], ["O", 0.6366, 0.1306, 0.9226], ["Al", 0.1202, 0.805, 0.7602], ["O", 0.4863, 0.7415, 0.1743], ["O", 0.7114, 0.1608, 0.1295], ["O", 0.8611, 0.0542, 0.4931], ["O", 0.2742, 0.118, 0.4038], ["Ta", 0.74, 0.8638, 0.7196], ["O", 0.1014, 0.73, 0.8964], ["O", 0.8351, 0.6676, 0.9394], ["Ta", 0.0454, 0.9537, 0.1412], ["O", 0.8658, 0.7835, 0.6651], ["O", 0.7106, 0.4502, 0.9764], ["O", 0.098, 0.6991, 0.6495], ["O", 0.1795, 0.5122, 0.9774], ["Ta", 0.7077, 0.5853, 0.8877], ["O", 0.8943, 0.0736, 0.9404], ["O", 0.4857, 0.4164, 0.6474], ["Al", 0.2406, 0.7267, 0.2651], ["O", 0.2762, 0.8542, 0.3381], ["O", 0.3555, 0.6338, 0.3347], ["Al", 0.5998, 0.2142, 0.2244], ["O", 0.8031, 0.7278, 0.1718], ["O", 0.643, 0.7438, 0.7805], ["O", 0.2332, 0.0331, 0.1674], ["Ta", 0.1268, 0.6658, 0.0397], ["O", 0.5977, 0.3085, 0.8292], ["O", 0.8049, 0.6438, 0.507], ["Ta", 0.7795, 0.6797, 0.3206], ["O", 0.5407, 0.6403, 0.6043]]}, "structure_after_r2scan": {"lattice_angstrom": [[11.01, -0.026, 0.259], [-0.026, 11.362, 0.021], [0.259, 0.021, 11.612]], "sites_fractional": [["Al", 0.9548, 0.2549, 0.1761], ["O", 0.8719, 0.2036, 0.3019], ["O", 0.2739, 0.6758, 0.1082], ["Ta", 0.5638, 0.3514, 0.5212], ["O", 0.6932, 0.4666, 0.5254], ["Ta", 0.5986, 0.9187, 0.4304], ["O", 0.3241, 0.6084, 0.7118], ["O", 0.5724, 0.3286, 0.1145], ["O", 0.9434, 0.8541, 0.0297], ["O", 0.4447, 0.2199, 0.248], ["O", 0.9959, 0.8185, 0.4624], ["O", 0.5181, 0.5564, 0.8597], ["O", 0.1126, 0.8053, 0.1714], ["Ta", 0.1756, 0.395, 0.8709], ["O", 0.1158, 0.4503, 0.7375], ["Al", 0.7451, 0.0107, 0.9277], ["O", 0.0951, 0.2455, 0.911], ["Ta", 0.3961, 0.0161, 0.7702], ["O", 0.3355, 0.3658, 0.8462], ["O", 0.0749, 0.987, 0.3076], ["Ta", 0.925, 0.9433, 0.3939], ["O", 0.8751, 0.2746, 0.0432], ["O", 0.7364, 0.0402, 0.7621], ["Ta", 0.698, 0.2825, 0.9964], ["O", 0.1366, 0.5912, 0.3075], ["Al", 0.4847, 0.4117, 0.8135], ["O", 0.7803, 0.8517, 0.3771], ["Al", 0.9343, 0.2087, 0.9124], ["O", 0.632, 0.6913, 0.995], ["Ta", 0.4455, 0.7197, 0.7602], ["O", 0.4238, 0.2326, 0.4915], ["O", 0.2943, 0.2736, 0.0692], ["O", 0.6421, 0.0321, 0.3149], ["Al", 0.2578, 0.511, 0.3707], ["Al", 0.9516, 0.7178, 0.5765], ["O", 0.8779, 0.5538, 0.3371], ["Al", 0.7796, 0.7825, 0.0251], ["Al", 0.6676, 0.1874, 0.7684], ["O", 0.4494, 0.9761, 0.4784], ["O", 0.6298, 0.5737, 0.2937], ["O", 0.425, 0.4963, 0.0937], ["O", 0.2978, 0.3794, 0.2976], ["Al", 0.8567, 0.5015, 0.4896], ["O", 0.6536, 0.2778, 0.3766], ["O", 0.6687, 0.9291, 0.5688], ["Ta", 0.8079, 0.2203, 0.4521], ["Al", 0.9991, 0.9336, 0.8976], ["O", 0.2947, 0.0674, 0.656], ["O", 0.8108, 0.2549, 0.8356], ["O", 0.9849, 0.5602, 0.5551], ["Al", 0.6741, 0.6064, 0.6191], ["Al", 0.343, 0.2478, 0.3612], ["O", 0.6827, 0.2339, 0.5946], ["Al", 0.4039, 0.3516, 0.1509], ["O", 0.5771, 0.7612, 0.3863], ["O", 0.2446, 0.5115, 0.5251], ["Al", 0.4986, 0.661, 0.3004], ["O", 0.0543, 0.1383, 0.1261], ["O", 0.4633, 0.4616, 0.4536], ["O", 0.8811, 0.975, 0.2223], ["O", 0.1194, 0.9848, 0.9877], ["Ta", 0.4621, 0.6476, 0.0392], ["Al", 0.2379, 0.9908, 0.306], ["O", 0.7105, 0.9321, 0.0657], ["O", 0.3148, 0.8413, 0.7338], ["O", 0.0259, 0.3793, 0.2156], ["O", 0.8974, 0.3472, 0.4875], ["O", 0.3269, 0.0731, 0.9125], ["Ta", 0.2199, 0.1313, 0.0356], ["Al", 0.0094, 0.5246, 0.2426], ["O", 0.7719, 0.8637, 0.8796], ["O", 0.9936, 0.6064, 0.1163], ["O", 0.5228, 0.892, 0.7624], ["O", 0.3958, 0.7375, 0.9176], ["O", 0.5136, 0.1253, 0.7383], ["Al", 0.3567, 0.0919, 0.5208], ["O", 0.0622, 0.9284, 0.7625], ["Al", 0.7321, 0.0174, 0.1843], ["Al", 0.3957, 0.5332, 0.5866], ["O", 0.7548, 0.5309, 0.7269], ["Al", 0.126, 0.5571, 0.6254], ["O", 0.646, 0.1311, 0.9394], ["Al", 0.1552, 0.808, 0.7503], ["O", 0.49, 0.7337, 0.1691], ["O", 0.7084, 0.164, 0.1456], ["O", 0.8781, 0.0681, 0.4923], ["O", 0.2651, 0.1125, 0.3978], ["Ta", 0.7179, 0.8768, 0.7227], ["O", 0.1235, 0.7481, 0.892], ["O", 0.8483, 0.6624, 0.9306], ["Ta", 0.0369, 0.9504, 0.1357], ["O", 0.8581, 0.809, 0.6641], ["O", 0.7281, 0.4497, 0.9744], ["O", 0.098, 0.7085, 0.6513], ["O", 0.1636, 0.5189, 0.9713], ["Ta", 0.7187, 0.5806, 0.8792], ["O", 0.9035, 0.0577, 0.9298], ["O", 0.4791, 0.4108, 0.6612], ["Al", 0.2369, 0.7229, 0.2601], ["O", 0.2841, 0.8513, 0.325], ["O", 0.3504, 0.6301, 0.3329], ["Al", 0.6021, 0.2312, 0.2379], ["O", 0.7854, 0.7303, 0.1781], ["O", 0.6409, 0.7166, 0.7464], ["O", 0.2603, 0.0383, 0.1597], ["Ta", 0.1218, 0.6756, 0.0347], ["O", 0.5947, 0.3143, 0.8507], ["O", 0.7894, 0.6589, 0.5117], ["Ta", 0.7542, 0.6778, 0.3238], ["O", 0.5158, 0.6404, 0.6023]]}, "run_times": ["r²SCAN and HSE06 on the channel in our DFT code, 2 runs (3 to 12 atoms): 8 to 30 s each on 16 vCPUs (AMD EPYC, Intel Xeon).", "melt, quench and vibrations of the glass with PET-MAD, 6 runs (110 atoms): 2,132 to 2,252 s each on 4 vCPUs (AMD EPYC).", "r²SCAN relaxation of the glass in our DFT code, 6 runs (110 atoms): 205 to 323 s each on 16 vCPUs (AMD EPYC, Intel Xeon).", "levels of the glass in our DFT code, once with HSE06 and twice with dielectric-dependent PBE0, 6 runs (110 atoms): 183 to 778 s each on 16 vCPUs (AMD EPYC, Intel Xeon).", "melt and quench of the film with PET-MAD, 16 runs (128 atoms): 789 to 2,928 s each on 4 vCPUs (AMD EPYC, Intel Xeon).", "relaxation of the sheet on the film with PET-MAD and D3, 16 runs (164 atoms): 311 to 569 s each on 4 vCPUs (AMD EPYC).", "r²SCAN+rVV10 relaxation of the stack in our DFT code, 16 runs (164 atoms): 71 to 203 s each on 16 vCPUs (AMD EPYC, Intel Xeon)."]}